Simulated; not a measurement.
{"formula": "MnNi3Al2", "space_group": "P-3m1", "property": "Bader charges", "method": {"name": "r²SCAN, with Bader's analysis of the density", "program": "our DFT code", "known_error": "In our tests on over 100 crystals, our DFT code's and VASP's mean charges of an element differed by 0.01 e in the median, and by about 0.3 e at most, in perchlorates, where our DFT code's match a calculation with all the electrons."}, "notes": ["Sites are numbered by element in the order of the structure's list, and are given only where an element's atoms differ by 0.05 e or more.", "A Bader charge is not an oxidation state: in a salt it's usually smaller, and in an alloy it also counts how the atoms share the space.", "Our own script averages the atoms' charges, and gives any maximum of the density on a bond between two like atoms of a non-metal or metalloid to those atoms.", "Electrons between the atoms, as in an electride, count as an atom's unless the density has a maximum there.", "The remaining notes are on the crystal's structure and ground state.", "r²SCAN can give a metal moments that are too large, or that the real one lacks, and can choose the wrong order."], "structure": {"cell": {"a": 4.056, "c": 5.006}, "sites": [["Mn", "1a", 0, 0, 0], ["Ni", "1b", 0, 0, 0.5], ["Ni", "2d", "1/3", "2/3", 0.1705], ["Al", "2d", "1/3", "2/3", 0.6708]], "relaxed_in": "r²SCAN", "starting_structure": "a calculated one from the Alexandria database"}, "values": {"mean_charges_e": {"Mn": 0.58, "Ni": -1.4, "Al": 1.81}, "charges_of_unlike_sites_e": {"Ni1": -1.51, "Ni2": -1.34}, "mean_basin_volumes_Å3": {"Mn": 10.7, "Ni": 16.1, "Al": 6.1}}, "ground_state": {"method": "r²SCAN", "program": "our DFT code", "energy_above_hull_meV_per_atom": 10, "magnetic_order": "antiferromagnetic"}, "run_times": {"this_property": ["Our DFT code, r²SCAN single point with Bader charges (12 atoms, 576 k-points, spin-polarised): 27 s on 16 vCPUs (AMD EPYC)."]}}